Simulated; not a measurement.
{"formula": "Bi2ZnCrO6", "space_group": "Cm", "property": "magnetic ground state among collinear orders", "method": {"name": "r²SCAN+U (U = 1 eV on Cr)", "program": "dft", "known_error": "On oxides and halides with a U in our tests, it told rightly whether a magnet has a net moment or is an antiferromagnet in 158 of 184, missed measured ordered moments by 0.3 μB on average, and gave an order to 10 of 11 that really have none. Its competing phases and elements may have used any of our builds. Put on one zero, their energies agreed within 0.13 meV per atom in nine of ten, but about one magnetic run in fifty ended in another state."}, "notes": ["The moments are spins alone, and a site's is that within a sphere whose radius is about 0.4 of its atom's shortest bond.", "A label such as O1 counts that element's sites, in the structure's order.", "The values with spin–orbit coupling rest on a further run, with no atom moved and the spins started along c. All the others leave it out.", "In our tests on oxides, the gap in r²SCAN with a U missed measured ones by 0.5 eV on average, and was about as often too wide as too narrow."], "caution": "Some of these results are doubtful; see the notes after them.", "structure": {"cell": {"a": 7.491, "b": 7.745, "c": 5.676, "beta": 128.7}, "sites": [["Bi", "4b", 0, 0.2286, 0], ["Zn", "2a", 0.4852, 0, 0.4655], ["Cr", "2a", 0.9248, 0, 0.3808], ["O", "2a", 0.0972, 0, 0.7745], ["O", "2a", 0.1541, 0, 0.321], ["O", "2a", 0.638, 0, 0.2645], ["O", "2a", 0.7406, 0, 0.8858], ["O", "4b", 0.3993, 0.2484, 0.307]], "relaxed_in": "r²SCAN+U (U = 1 eV on Cr)", "starting_structure": "a calculated one from the Alexandria database"}, "values": {"magnetic_order": "antiferromagnetic", "kind_of_order_is_decided_in_this_method": true, "net_moment_μB_per_formula_unit": 0.0, "site_moments_μB": {"Cr": [1.6, -1.6], "O1": [0.05, -0.05], "O3": [0.04, -0.04]}, "with_spin_orbit": {"sizes_of_spin_moments_μB": {"Cr": 1.6}}, "without_it_on_the_same_k_points": {"sizes_of_spin_moments_μB": {"Cr": 1.6}}, "list_of_orders": [{"order": "the ground state's order (spins opposed in all of the Cr–Cr pairs at 5.39 Å and all at 5.68 Å)", "energy_meV_per_magnetic_atom": -2.1}, {"order": "parallel spins", "energy_meV_per_magnetic_atom": 0}, {"order": "spins opposed in half of the Cr–Cr pairs at 5.39 Å and all at 5.68 Å", "energy_meV_per_magnetic_atom": 0.1}, {"order": "spins opposed in half of the Cr–Cr pairs at 5.39 Å and none at 5.68 Å", "energy_meV_per_magnetic_atom": 1.3}]}, "ground_state": {"method": "r²SCAN+U", "program": "dft", "energy_above_hull_meV_per_atom": 88}, "notes_on_the_results": {"notes": ["By their coarse meshes of k-points, the list's energies can be several meV off.", "Spins are opposed in all of the Cr–Cr pairs at 5.39 Å and in all at 5.68 Å.", "This is the lowest state found from seven collinear starts. The list's distances and energies, per Cr, are from rougher runs with fewer k-points, on the structure relaxed from parallel spins. With the full k-points, and relaxed only where that promised a gain, this state lies 2.1 meV per Cr below parallel spins. Relaxing this order promised next to no gain, so its structure is the one to which the parallel start relaxed. The list leaves out further states, from +2.1 up.", "The electrons with a U may settle in several states, and this is the lowest that a search found in this cell."]}}